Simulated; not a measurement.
{"formula": "Rb2TiBr6", "space_group": "Fm-3m", "property": "orbital make-up of the electronic states", "method": {"name": "r²SCAN+rVV10, with Löwdin's projections of the states", "program": "our DFT code", "known_error": "In our tests on 61 crystals, our DFT code and VASP agreed within 0.05 eV on a centre and 1 point on a share nine times in ten, but another choice of orbitals often changes a share by 10 to 60% of itself, and typically moves a centre by 0.1 eV, or by 0.3 for an early metal's d and 0.7 for a metal's p."}, "notes": ["Our DFT code projects the states on free atoms' orbitals, made orthogonal by Löwdin's method, and our own script averages over energy, so counts and shares are approximate.", "A shell's centre is the mean energy of the middle 80% of its filled states, over all its element's atoms, and its marks are the means around their 10% and 90% points. Its count includes its share of the bonds, so a formally empty shell has one too.", "Energies are from the valence-band top, and states are counted down to −17 eV. A shell may have gaps between its marks, so its centre is a mean and needn't be a level. Weight in a distant band can pull a mark far out, and the centre too.", "The shares of the highest filled and the lowest empty state are means over any states that are degenerate with them. Those within 0.3 eV can differ, since a flatter band nearby can outweigh that state.", "The rest of the states lies in shells that aren't named, such as most elements' outer s, or in no orbital, as between the atoms. Most metals' empty p shells aren't projected on, so their neighbours' counts and shares take in part of that weight.", "These states are calculated without spin–orbit coupling, which would split Br 4p and Rb 4p.", "The remaining notes are on the crystal's structure and ground state.", "The gap of a halide in r²SCAN+rVV10 is typically 25 to 35% too narrow, by our tests."], "values": {"filled_shells": {"Rb 4p": {"electrons_per_atom": 6.0, "centre_eV": -9.4, "lower_mark_eV": -9.4, "upper_mark_eV": -9.4}, "Ti 3d": {"electrons_per_atom": 2.5, "centre_eV": null, "lower_mark_eV": null, "upper_mark_eV": -1.8}, "Br 4p": {"electrons_per_atom": 5.5, "centre_eV": -1.62, "lower_mark_eV": -3.0, "upper_mark_eV": -0.4}}, "shares_within_0.3_eV_of_the_valence_band_top_percent": {"Br 4p": 99}, "shares_within_0.3_eV_of_the_conduction_band_bottom_percent": {"Ti 3d": 82, "Br 4p": 15, "the rest": 2}, "shares_of_the_highest_filled_state_percent": {"Br 4p": 100}, "shares_of_the_lowest_empty_state_percent": {"Ti 3d": 86, "Br 4p": 9, "the rest": 4}}, "structure": {"cell": {"a": 10.394}, "sites": [["Rb", "8c", 0.25, 0.25, 0.25], ["Ti", "4a", 0, 0, 0], ["Br", "24e", 0.2416, 0, 0]], "relaxed_in": "r²SCAN+rVV10", "starting_structure": "a calculated one from the Materials Cloud three-dimensional crystals database, as copied in the data set Massive Atomic Diversity"}, "ground_state": {"method": "r²SCAN+rVV10", "program": "our DFT code", "energy_above_hull_meV_per_atom": 0, "magnetic_order": "none"}, "notes_on_the_results": {"notes": ["Part of Ti 3d lies far down, among the s bands, which pull its lower mark down to −6.4 eV, and can pull its centre too, which comes out at −2.51 eV, so neither is given as a value.", "The highest energy at which Rb 4p holds most of the states is −9.33 eV, and the next band begins 5.25 eV above that."]}, "run_times": {"this_property": ["Our DFT code, r²SCAN+rVV10 single point with density of states (9 atoms, 4×4×4 k-mesh, 9×9×9 k-mesh for the density of states): 12 s on 16 vCPUs (AMD EPYC)."]}}